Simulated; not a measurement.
{"step": "cyclo[CCHCH(O)CHCHCH]* + O* → cyclo[CCCH(O)CHCHCH]* + OH*", "face": "Rh(211)", "about": "Part of a network of reactions for the thermal atomic layer deposition of Rh on itself. The slab was cut from the crystal at rev-vdW-DF2's lattice (a = 3.811 Å), and is 8.4 Å thick, with its lowest 50% of atoms held. It has (111) terraces three atoms wide, between (100) steps. In rev-vdW-DF2's tests of this slab with Cl, CO and an adatom, a finer k-mesh than the energies' moved an energy of adsorption by up to 0.02 eV (1.3%), a wider cell (where the site was the same) by 0.006 eV (0.4%), and more held layers by 0.03 eV (1.7%), where the percentages are of those energies' mean size. The clean slab has no moment in rev-vdW-DF2, but r²SCAN+rVV10 has a magnetic state that is 2 meV an atom lower, which isn't used.", "method": "Plane-wave PAW DFT in our DFT code. rev-vdW-DF2 made the structures and vibrations, from starts that learned potentials proposed, and r²SCAN+rVV10, optB88-vdW and RPBE are single points on those structures. optB88-vdW is close kin to rev-vdW-DF2, so their agreement shows little, and RPBE has no dispersion, so it binds large fragments too weakly. A star marks what is adsorbed. Each fragment is alone in its cell on a clean face, where a film that grows is crowded and rough. Energies are electronic, with no zero-point energy unless they say so. The slab is Rh72, with its lowest 36 atoms held, in a cell of 1.07 nm² by 25 Å, with a dipole correction. Its k-mesh is 2×2 shifted for structures and 3×3 for energies, which are extrapolated from a Gaussian smearing of 0.2 eV. Each energy had a search for lower electronic states. rev-vdW-DF2's also tested for a magnet, and the other methods have spin only where it found one. Wavenumbers are with the slab held still, so by the reduced mass the stretch of a bond to one of its atoms is too low, by up to about half where that atom is much the lighter. Reactants and products are each at their lowest found, and apart, from runs that aren't among those timed here. Atoms count as bonded within 1.22 times the sum of their covalent radii plus 0.1 Å, and hollows of different stacking aren't told apart.", "search": "The learned potential PET-MAD began 18 scans and 40 guesses with the bonds half made, and refined the lowest, which it also tried at 24 other places. Another learned potential climbed from 32 copies of the lowest tops. DFT tried 2 of the lowest paths, and a lower one may exist. Moves between sites and conformers are taken to be faster than the step. One calculator jumped between all these structures, which is the likely cause of any warning on its trajectory's energy.", "known_errors": ["Against 15 barriers of small molecules on Ru, Rh, Ir and NiAl, derived from measurements (three are those of functionals that match molecular beams, one of them RPBE), the mean absolute error was 0.41 eV (46% of the mean size) in rev-vdW-DF2, 0.50 (55%) in r²SCAN+rVV10, 0.35 (39%) in optB88-vdW and 0.16 (18%) in RPBE. On average rev-vdW-DF2 put the 7 from the gas 0.56 eV (77%) too low, the 5 splittings on the surface 0.29 eV (31%) too low and the 3 recombinations 0.28 eV (22%) too high. In rev-vdW-DF2, 29 differences between them of over 0.2 eV (0.87 on average) were 58% off, and 86% had the right sign. So rev-vdW-DF2 missed our pass mark (0.2 eV and 25%, with differences under 50% off and 85% right in sign). RPBE met it. Trends between faces are barely tested. No measured case had a halogen, a precursor or a large ligand, or was on Mo or a silicide.", "A random 162 steps were searched again on PET-MAD alone, about three times as hard and from another seed. In rev-vdW-DF2 its top was over 0.1 eV lower (about 14% of a typical barrier) in 24, and that much higher in 11. Only 10 of the lower ones were converged saddles that lead to the products, and those were at most 0.5 eV lower.", "As a test of the program alone, VASP made r²SCAN+rVV10 single points on the same structures for 1099 steps of smaller fragments without spin. Its barriers differed from our DFT code's by a mean 0.004 eV (0.6% of their mean size), and by at most 0.03."], "outcome": "The top is a saddle that was converged on DFT's forces, with a negative curvature along its mode. DFT relaxations from its two sides gave the structures before and after it. Those could stop at 0.05 eV/Å, so either may be a shelf and no true minimum.", "top_above_the_reactants_eV": {"rev-vdW-DF2": 1.22, "r²SCAN+rVV10": 1.35, "optB88-vdW": 1.18, "RPBE": 1.16, "range": "0.19 eV, 15% of their mean size (0.17 eV without RPBE)"}, "reaction_energy_eV": {"rev-vdW-DF2": -0.54, "r²SCAN+rVV10": -0.65, "optB88-vdW": -0.49, "RPBE": -0.38, "range": "0.27 eV, 52% of their mean size (0.16 eV without RPBE)", "signs": "agree"}, "rates": {"about": "By transition-state theory, at kT/h over the highest in free energy of the top and the two sides, with no tunnelling, diffusion or count of equivalent paths. Where two fragments meet, a constant is per site, and is to be multiplied by both coverages. The adsorbate's atoms vibrate harmonically on a rigid slab, with imaginary modes and those under 50 cm⁻¹ raised to that, which understates the entropy of what is loosely bound.", "°C": [200, 300, 400], "forward": {"rev-vdW-DF2_zero_point_change_to_the_top_eV": -0.14, "rev-vdW-DF2_prefactor_over_the_top_at_300_°C_per_s": "6.5e+12", "log10_rate_constant_per_s": {"rev-vdW-DF2": [1.2, 3.3, 4.7], "r²SCAN+rVV10": [-0.2, 2.1, 3.7], "optB88-vdW": [1.7, 3.7, 5.1], "RPBE": [1.8, 3.8, 5.2], "range": [2.0, 1.7, 1.5], "range_without_RPBE": [1.9, 1.6, 1.4]}}, "backward": {"rev-vdW-DF2_zero_point_change_to_the_top_eV": -0.16, "rev-vdW-DF2_prefactor_over_the_top_at_300_°C_per_s": "4.7e+12", "log10_rate_constant_per_s": {"rev-vdW-DF2": [-4.3, -1.3, 0.8], "r²SCAN+rVV10": [-7.0, -3.5, -1.1], "optB88-vdW": [-3.4, -0.6, 1.4], "RPBE": [-2.1, 0.5, 2.3], "range": [4.9, 4.0, 3.4], "range_without_RPBE": [3.6, 2.9, 2.5]}}}, "in_rev-vdW-DF2": {"apart": {"cyclo[CCHCH(O)CHCHCH]*": "O to 1 Rh; C to 1 Rh (×4); H to 1 Rh; C to 2 Rh", "O*": "O to 2 Rh", "OH*": "O to 2 Rh", "cyclo[CCCH(O)CHCHCH]*": "O to 2 Rh; C to 2 Rh (×2); C to 1 Rh (×3)"}, "along_the_path": {"before": {"eV_against_the_top_on_the_structures_mesh": -0.87, "parting_C4–H5_Å": 1.1, "forming_H5–O13_Å": 2.27, "bonded": "O to 1 Rh; C to 1 Rh (×4); C to 3 Rh; O to 2 Rh"}, "top": {"eV_against_the_top_on_the_structures_mesh": 0.0, "parting_C4–H5_Å": 1.51, "forming_H5–O13_Å": 1.15, "bonded": "O to 1 Rh; C to 1 Rh (×4); C to 3 Rh; O to 2 Rh"}, "after": {"eV_against_the_top_on_the_structures_mesh": -0.15, "parting_C4–H5_Å": 2.44, "forming_H5–O13_Å": 0.98, "bonded": "O to 1 Rh; C to 1 Rh (×4); C to 3 Rh; O to 2 Rh"}}, "at_the_top": {"bonds_to_the_slab_Å": {"O1–Rh(s)": [2.01], "C4–Rh(s)": [2.04], "C6–Rh(s)": [2.09, 2.3, 2.51], "C7–Rh(s)": [2.1], "C9–Rh(s)": [2.43], "C11–Rh(s)": [2.12], "O13–Rh(s)": [2.0, 2.01]}, "own_bonds_Å": {"O1–C2": 1.4, "C2–C4": 1.56, "C4–C6": 1.4, "C6–C7": 1.47, "C7–C9": 1.44, "C2–C11": 1.54, "C9–C11": 1.44, "H5–O13": 1.15}, "bader_charge_e": -1.3, "bader_charges_e": {"O1": -0.92, "C2": 0.57, "C4": -0.26, "C6": -0.2, "C7": -0.09, "C9": -0.09, "C11": -0.1, "O13": -0.89}, "work_function_eV": {"clean": 5.15, "with_it": 4.79}, "d_band_centre_of_the_bonded_atoms_when_clean_eV": -1.71, "largest_move_of_a_slab_atom_Å": 0.2, "wavenumbers_cm-1": "1035i 107 141 169 255 290 334 378 388 399 430 471 490 538 555 595 698 735 768 797 816 872 910 946 978 1009 1067 1097 1149 1181 1232 1253 1295 1303 1362 2817 2988 3051 3076", "structure_Å": "O1 0.00 0.00 1.26; C2 1.18 -0.44 1.86; H3 0.92 -0.78 2.89; C4 1.84 -1.64 1.09; H5 0.84 -2.78 1.12; C6 3.23 -1.82 1.08; C7 4.10 -0.93 1.86; H8 4.96 -1.34 2.41; C9 3.60 0.38 2.14; H10 4.23 1.08 2.69; C11 2.21 0.71 1.95; H12 1.83 1.56 2.53; O13 0.07 -3.62 1.21; Rh(s) 0.13 0.74 -0.60; Rh(s) 2.21 -0.94 -0.79; Rh(s) 4.25 -2.68 -0.53; Rh(s) 4.71 -0.08 0.03; Rh(s) 2.55 1.59 0.05; Rh(s) -1.59 -3.45 0.08; Rh(s) 0.52 -5.21 0.07"}}, "run_times": ["a search for a fragment's poses with the learned potential PET-MAD (84 atoms): 695 s on 16 vCPUs (AMD EPYC).", "a search for a step's saddles with the learned potential PET-MAD (85 atoms): 1,374 s on 16 vCPUs (Intel Xeon).", "rev-vdW-DF2 search for a saddle and its ends in our DFT code, with the learned potential PET-MAD choosing the steps (85 atoms): 1,592 s on 16 vCPUs (Intel Xeon).", "rev-vdW-DF2 relaxation of a slab in our DFT code (72 atoms): 34 s on 16 vCPUs (AMD EPYC).", "rev-vdW-DF2 single point on a slab in our DFT code, with a search for lower electronic states, 3 runs (72 to 85 atoms): 25 to 1,148 s each on 16 vCPUs (AMD EPYC, Intel Xeon).", "r²SCAN+rVV10 single point on a slab in our DFT code, with a search for lower electronic states, 2 runs (72 to 85 atoms): 122 to 225 s each on 16 vCPUs (AMD EPYC, Intel Xeon).", "optB88-vdW single point on a slab in our DFT code, with a search for lower electronic states, 2 runs (72 to 85 atoms): 38 to 49 s each on 16 vCPUs (AMD EPYC).", "RPBE single point on a slab in our DFT code, with a search for lower electronic states, 2 runs (72 to 85 atoms): 29 to 43 s each on 16 vCPUs (AMD EPYC).", "searches for saddles and their ends with a learned potential, and not DFT (85 atoms): 21 s on one shared H100.", "rev-vdW-DF2 force constants of an adsorbate by finite differences in our DFT code, 3 runs (85 atoms): 646 to 1,419 s each on 16 vCPUs (AMD EPYC, Intel Xeon)."]}